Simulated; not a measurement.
{"material": "amorphous SiO₂/largely crystalline HfO₂ with an oxide layer of 50% Ta and 50% W, at 3.6×10¹⁴ cations/cm²", "family": "thinner and thicker dipole layers between amorphous silica and largely crystalline hafnia", "design": {"dopant": "W", "codopant": "Ta", "share": 50, "cations": 4}, "added_cations_1e14_per_cm2": {"Ta": 1.81, "W": 1.81}, "method": "Learned potentials made this structure. NEP89 quenched the two films, and PET-MAD relaxed them, and then, with every mass set to 25 u, melted the middle of the stack at 5000 K, held it at 3200 K for 4.5 ps, cooled it to 1400 K in 9 ps and then to 100 K, and relaxed it. r²SCAN at 500 eV (PAW, Γ point, dipole correction) then relaxed it for up to 12 steps, towards 0.12 eV/Å. Atoms tagged 0 stayed where the potentials put them, and those tagged 2 moved as one body. The undoped stacks' and crystalline oxides' values were calculated beforehand in the DFT code, with the same PAW files. A threshold shift is the vacuum step of a blank, which is the same stack with a layer of HfO₂, less this stack's. The blank's layer has as many cations as this one. What HSE06 adds to the blank is taken from a blank with eight. No cell was tested for whether bonds still join the silica to the hafnia.", "check_against_measurements": "At this dose the method failed its check. With La, Al and Y, mean shifts from the blank were 0.165 V off, where predicting no shift gives 0.166, though the three came out in the measured order. From the stack with no layer, which wasn't the check's zero, they were 0.05 V off. The measured values were interpolated or scaled from other doses, and the other elements and quantities are unchecked at this one. Measured with Ta alone, in other stacks: about +0.1 V from a cap of unknown dose (Sato et al., VLSI Symposium 2008). No measured shift was compared for W.", "limits": "There is no silicon channel, gate metal or fixed charge, and the layer was put at the interface by hand. The potentials have no explicit long-range electrostatics. PET-MAD's energies favour large dipoles more than r²SCAN's do, so it probably exaggerates differences between layers. The slab's free faces can set its gap. The melt's height is fixed by an assumed volume for each oxide, which the added thickness mostly repeats.", "note": "This is one small glass. Its step scatters from glass to glass by 0.6 to 1.2 V, depending on the layer, so only the mean of many is a prediction. A state's shares are as the DFT code divides it among the atoms, and another division would give other shares.", "zero_of_the_shifts": "The blank only adds HfO₂ to HfO₂, which should shift nothing, yet its vacuum step lies 0.21 ± 0.05 V from that of the stack with no layer, for an unknown cause. So the zero of these shifts is unsure by about that much, and those from the blank were mostly more negative than the measured ones. This layer's mean shift is negative from the blank and positive from the stack with no layer, so the calculation doesn't show which way it moves a threshold.", "threshold_shift_of_all_cells_V": {"mean": -0.165, "standard_error": 0.078, "cells": 126, "mean_from_the_stack_with_no_layer": 0.047}, "r2SCAN": {"vacuum_step_hafnia_less_silica_eV": -0.643, "slab_gap_eV": 2.511, "highest_filled_state_shares": {"O": 0.95, "Si": 0.0, "Hf": 0.05, "Ta": 0.0, "W": 0.0}, "lowest_empty_state_shares": {"O": 0.37, "Si": 0.0, "Hf": 0.06, "Ta": 0.0, "W": 0.57}, "threshold_shift_V": -0.356, "largest_force_left_eV_per_angstrom": 0.07, "dopants": {"Ta": {"effective_coordination_number": 4.45, "oxygen_bond_angstrom": 1.896, "share_of_its_oxygens_on_Si": 0.3, "share_of_its_oxygens_on_Hf": 0.7}, "W": {"effective_coordination_number": 4.51, "oxygen_bond_angstrom": 1.828, "share_of_its_oxygens_on_Si": 0.0, "share_of_its_oxygens_on_Hf": 0.89}}, "Si_O_Si_bridges": 45, "oxygens_on_one_Si": 6, "O_O_bonds": 0}, "structure_from_the_learned_potentials": {"cell_angstrom": [10.5, 10.5, 28.0], "elements": "O O Si O O O O Si Si O O Si O O O Si O O Si Si Si O O Si O O O Si O O Si Si O O O O O Si Si O O O Si Si O O Si O O Si O O O O O O O O O Si O Si Si O O O O Si Si O O Si O Hf O Hf O Hf Hf O O Hf Hf O O O O Hf O O O O O O O Hf O Hf O Hf O Hf O O Hf O O Hf O O O Hf O Hf O O O O O Hf O O O Hf O O O O Hf Hf O Hf Hf Hf O O O Hf O O O O O Hf O O Ta W W Ta O O O O O O O O O", "tags": "011101000101001110010010000011001100010010101110111010100001101011110111112211121121222211222112111112122111222222221111121112121221121222211222111111111111111", "positions_angstrom": [[2.293, 9.936, 7.122], [7.922, 0.53, 9.784], [4.662, 7.517, 11.963], [3.125, 4.576, 11.017], [10.026, 10.475, 7.328], [9.547, 6.161, 12.08], [7.614, 9.796, 6.019], [3.198, 8.731, 6.528], [0.568, 2.601, 8.596], [3.41, 1.091, 12.109], [9.346, 1.275, 5.231], [3.005, 10.062, 12.529], [1.461, 1.271, 8.603], [9.196, 4.045, 5.362], [6.666, 4.763, 10.574], [6.564, 6.215, 9.772], [0.53, 7.404, 14.002], [6.15, 9.936, 8.174], [1.002, 10.329, 8.022], [6.864, 3.623, 11.745], [3.392, 6.002, 7.404], [3.493, 7.612, 7.681], [7.208, 4.162, 13.257], [0.441, 7.893, 5.728], [5.853, 1.203, 6.213], [0.282, 7.858, 7.369], [1.754, 5.787, 7.471], [6.083, 5.442, 6.67], [5.532, 7.026, 13.206], [5.367, 0.478, 10.543], [0.398, 6.431, 8.18], [9.341, 2.633, 6.151], [8.036, 6.9, 9.989], [3.747, 2.46, 9.838], [2.081, 8.043, 5.456], [0.166, 2.857, 7.054], [4.703, 9.292, 6.046], [3.08, 3.904, 9.565], [6.062, 10.117, 6.558], [10.09, 9.16, 5.147], [5.471, 2.777, 11.857], [6.029, 2.026, 8.674], [2.861, 5.287, 12.426], [9.2, 10.286, 5.922], [0.81, 9.494, 9.397], [1.517, 3.762, 9.175], [0.309, 9.743, 10.913], [9.614, 5.577, 7.584], [10.062, 0.661, 11.217], [4.488, 1.735, 11.081], [9.721, 2.536, 9.468], [6.267, 6.156, 8.113], [3.189, 6.825, 12.094], [4.55, 5.86, 6.203], [1.606, 9.636, 11.856], [10.116, 6.56, 5.216], [7.469, 5.895, 5.897], [5.995, 3.833, 6.674], [8.076, 2.392, 7.131], [6.384, 0.565, 9.306], [4.235, 9.093, 12.116], [9.087, 5.544, 6.007], [8.935, 1.58, 10.495], [3.85, 4.76, 8.374], [9.727, 8.576, 11.203], [1.33, 5.133, 12.925], [5.42, 7.118, 10.541], [9.463, 7.056, 10.736], [6.465, 2.39, 7.156], [8.076, 2.582, 11.43], [0.202, 6.58, 9.758], [0.024, 5.982, 13.362], [6.316, 4.714, 19.049], [8.018, 9.747, 18.227], [4.572, 0.537, 20.844], [8.064, 1.799, 22.423], [2.823, 6.95, 18.752], [1.121, 5.922, 18.618], [2.598, 3.102, 17.677], [6.31, 2.95, 22.852], [4.91, 1.528, 14.631], [5.454, 7.358, 15.203], [9.81, 4.385, 21.32], [8.235, 2.247, 18.42], [4.572, 5.787, 20.838], [9.817, 0.508, 22.797], [1.061, 0.542, 20.839], [4.566, 7.046, 22.42], [6.932, 0.884, 16.851], [8.297, 4.69, 17.118], [9.82, 8.2, 22.85], [8.068, 8.515, 21.037], [4.569, 8.514, 21.031], [6.214, 9.954, 19.139], [7.12, 6.19, 15.184], [4.565, 1.799, 22.423], [4.843, 2.237, 18.262], [4.386, 5.833, 18.535], [0.082, 1.256, 16.758], [1.807, 0.747, 15.495], [6.316, 3.524, 15.788], [1.062, 1.8, 22.422], [8.875, 9.88, 16.305], [1.061, 3.266, 21.03], [1.064, 7.05, 22.417], [2.787, 9.875, 19.245], [3.819, 4.658, 13.585], [9.874, 3.145, 17.687], [6.321, 0.509, 22.794], [4.564, 3.261, 21.028], [2.814, 5.757, 22.782], [9.817, 9.637, 21.323], [8.06, 5.792, 20.84], [2.813, 4.38, 21.318], [8.062, 3.266, 21.032], [1.056, 5.79, 20.837], [0.038, 0.664, 14.264], [2.855, 4.408, 19.196], [1.389, 9.492, 16.483], [8.333, 6.101, 18.717], [4.019, 4.445, 16.848], [2.814, 8.197, 22.848], [4.724, 10.112, 16.664], [4.465, 0.305, 18.644], [9.822, 4.533, 19.21], [6.315, 5.757, 22.796], [10.019, 7.033, 18.802], [6.314, 8.199, 22.853], [4.345, 3.528, 15.058], [6.32, 9.632, 21.326], [8.072, 0.542, 20.841], [1.066, 0.292, 18.636], [6.628, 3.142, 17.796], [6.313, 4.384, 21.322], [0.951, 2.258, 18.781], [9.812, 2.951, 22.85], [2.814, 0.508, 22.79], [8.066, 7.047, 22.424], [2.813, 2.949, 22.848], [3.435, 7.476, 15.108], [9.807, 9.903, 19.1], [1.067, 8.517, 21.026], [9.811, 5.758, 22.792], [2.818, 9.633, 21.323], [8.96, 2.746, 15.652], [9.652, 5.143, 14.441], [1.678, 7.9, 15.464], [5.899, 0.297, 15.466], [9.135, 0.895, 15.334], [7.922, 4.581, 15.005], [7.6, 0.805, 14.367], [5.257, 6.87, 17.136], [7.66, 7.872, 18.099], [1.044, 4.282, 17.217], [1.146, 6.725, 16.668], [6.197, 9.175, 14.756], [2.686, 1.03, 17.403], [2.6, 2.635, 15.489], [2.7, 10.078, 14.14]]}, "structure_after_r2SCAN": {"cell_angstrom": [10.5, 10.5, 28.0], "elements": "O O Si O O O O Si Si O O Si O O O Si O O Si Si Si O O Si O O O Si O O Si Si O O O O O Si Si O O O Si Si O O Si O O Si O O O O O O O O O Si O Si Si O O O O Si Si O O Si O Hf O Hf O Hf Hf O O Hf Hf O O O O Hf O O O O O O O Hf O Hf O Hf O Hf O O Hf O O Hf O O O Hf O Hf O O O O O Hf O O O Hf O O O O Hf Hf O Hf Hf Hf O O O Hf O O O O O Hf O O Ta W W Ta O O O O O O O O O", "tags": "011101000101001110010010000011001100010010101110111010100001101011110111112211121121222211222112111112122111222222221111121112121221121222211222111111111111111", "positions_angstrom": [[2.293, 9.936, 7.122], [7.946, 0.516, 9.731], [4.652, 7.526, 11.882], [3.148, 4.553, 10.986], [10.026, 10.475, 7.328], [9.541, 6.169, 12.044], [7.614, 9.796, 6.019], [3.198, 8.731, 6.528], [0.568, 2.601, 8.596], [3.387, 1.087, 12.053], [9.346, 1.275, 5.231], [3.007, 10.043, 12.443], [1.461, 1.271, 8.603], [9.196, 4.045, 5.362], [6.662, 4.754, 10.506], [6.572, 6.218, 9.749], [0.59, 7.467, 13.856], [6.15, 9.936, 8.174], [1.002, 10.329, 8.022], [6.849, 3.628, 11.68], [3.392, 6.002, 7.404], [3.493, 7.612, 7.681], [7.225, 4.205, 13.154], [0.441, 7.893, 5.728], [5.853, 1.203, 6.213], [0.282, 7.858, 7.369], [1.754, 5.787, 7.471], [6.083, 5.442, 6.67], [5.508, 7.036, 13.129], [5.402, 0.491, 10.549], [0.398, 6.431, 8.18], [9.341, 2.633, 6.151], [8.037, 6.907, 9.96], [3.74, 2.434, 9.792], [2.081, 8.043, 5.456], [0.166, 2.857, 7.054], [4.703, 9.292, 6.046], [3.081, 3.884, 9.542], [6.062, 10.117, 6.558], [10.09, 9.16, 5.147], [5.439, 2.809, 11.82], [6.029, 2.026, 8.674], [2.863, 5.321, 12.355], [9.2, 10.286, 5.922], [0.8, 9.482, 9.377], [1.516, 3.763, 9.166], [0.291, 9.743, 10.886], [9.614, 5.577, 7.584], [10.061, 0.668, 11.183], [4.486, 1.736, 11.048], [9.718, 2.552, 9.458], [6.267, 6.156, 8.113], [3.17, 6.851, 11.978], [4.55, 5.86, 6.203], [1.602, 9.622, 11.798], [10.116, 6.56, 5.216], [7.469, 5.895, 5.897], [5.995, 3.833, 6.674], [8.076, 2.392, 7.131], [6.397, 0.566, 9.3], [4.24, 9.103, 12.0], [9.087, 5.544, 6.007], [8.93, 1.577, 10.462], [3.85, 4.76, 8.374], [9.7, 8.59, 11.174], [1.338, 5.146, 12.852], [5.42, 7.126, 10.476], [9.455, 7.067, 10.712], [6.465, 2.39, 7.156], [8.035, 2.561, 11.371], [0.207, 6.59, 9.752], [0.056, 6.026, 13.299], [6.369, 4.728, 18.867], [8.083, 9.844, 18.051], [4.614, 0.575, 20.633], [8.106, 1.837, 22.212], [2.87, 6.967, 18.518], [1.156, 5.962, 18.428], [2.639, 3.149, 17.479], [6.352, 2.988, 22.64], [4.95, 1.539, 14.471], [5.5, 7.447, 15.108], [9.852, 4.422, 21.109], [8.324, 2.237, 18.21], [4.614, 5.825, 20.627], [9.859, 0.546, 22.586], [1.103, 0.58, 20.628], [4.608, 7.084, 22.209], [6.953, 0.916, 16.678], [8.335, 4.719, 16.948], [9.862, 8.238, 22.638], [8.11, 8.553, 20.825], [4.611, 8.552, 20.82], [6.258, 9.976, 18.94], [7.136, 6.247, 15.05], [4.607, 1.837, 22.212], [4.915, 2.255, 18.081], [4.439, 5.853, 18.356], [0.177, 1.334, 16.522], [1.863, 0.805, 15.332], [6.37, 3.55, 15.65], [1.104, 1.838, 22.21], [8.958, 9.979, 16.132], [1.103, 3.304, 20.819], [1.105, 7.088, 22.205], [2.84, 9.902, 19.034], [3.855, 4.737, 13.495], [9.939, 3.187, 17.484], [6.363, 0.547, 22.583], [4.606, 3.299, 20.817], [2.856, 5.795, 22.571], [9.859, 9.674, 21.112], [8.102, 5.83, 20.628], [2.855, 4.418, 21.106], [8.104, 3.303, 20.821], [1.098, 5.828, 20.625], [0.124, 0.703, 14.051], [2.888, 4.438, 18.998], [1.44, 9.571, 16.367], [8.364, 6.173, 18.526], [4.081, 4.488, 16.666], [2.856, 8.235, 22.637], [4.793, 10.064, 16.457], [4.519, 0.322, 18.436], [9.865, 4.567, 18.998], [6.357, 5.795, 22.585], [10.057, 7.064, 18.67], [6.356, 8.237, 22.642], [4.414, 3.559, 14.9], [6.362, 9.67, 21.114], [8.114, 0.58, 20.63], [1.126, 0.311, 18.424], [6.696, 3.142, 17.638], [6.355, 4.422, 21.111], [1.012, 2.292, 18.56], [9.854, 2.989, 22.638], [2.856, 0.546, 22.579], [8.108, 7.085, 22.213], [2.855, 2.986, 22.637], [3.472, 7.467, 15.056], [9.876, 9.939, 18.903], [1.108, 8.554, 20.815], [9.853, 5.796, 22.581], [2.859, 9.67, 21.112], [9.015, 2.784, 15.452], [9.7, 5.218, 14.406], [1.725, 7.982, 15.325], [5.964, 0.308, 15.283], [9.207, 0.948, 15.106], [7.951, 4.646, 14.895], [7.664, 0.842, 14.166], [5.379, 6.916, 17.037], [7.768, 7.965, 17.874], [1.098, 4.337, 17.002], [1.103, 6.822, 16.502], [6.3, 9.206, 14.538], [2.773, 1.079, 17.213], [2.664, 2.681, 15.3], [2.729, 10.003, 14.056]]}, "run_times": ["melt and quench of 2 cells with the learned potential PET-MAD, 64 runs (159 atoms): 2,509 to 5,052 s each on 4 vCPUs (AMD EPYC, Intel Xeon).", "r²SCAN relaxation, 128 runs (159 atoms): 104 to 680 s each on 16 vCPUs (AMD EPYC, Intel Xeon).", "HSE06 single point, 4 runs (159 atoms): 399 to 726 s each on 16 vCPUs (AMD EPYC)."]}